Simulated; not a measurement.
{"formula": "La2Ni3Ru", "space_group": "R-3m", "property": "Mössbauer parameters", "of": {"nucleus": "99Ru"}, "method": {"name": "r²SCAN", "program": "dft", "known_error": "In our tests its isomer shifts missed 11 measured ones by 0.06 mm/s on average, of a range of 1.9."}, "notes": ["The parameters are for atoms at rest. Velocities are for the γ ray of 89.4 keV. The coupling is eQVzz, for the excited level's tabulated quadrupole moment Q of +231 mb (Stone, IAEA, INDC(NDS)-0833, 2021).", "The isomer shift is against Ru metal, from the density at the nucleus by a straight line that is fitted to the measured shifts of 11 sites. Four of those are complex ions, which we calculated in salts of our own choice. We haven't compared this nucleus's calculated couplings with measured ones."], "values": {"sites": {"Ru": {"isomer_shift_mm_per_s": -0.01, "quadrupole_coupling_mm_per_s": -0.79, "Vzz_1e21_V_per_m2": -10.1, "asymmetry": 0, "Vzz_axis": "along c"}}}, "structure": {"cell": {"a": 5.142, "c": 13.176}, "sites": [["La", "6c", 0, 0, 0.3755], ["Ni", "9d", 0.5, 0, 0.5], ["Ru", "3a", 0, 0, 0]], "relaxed_in": "r²SCAN", "starting_structure": "a guess, made by putting other elements into another crystal's structure, and relaxing or resizing it with learned potentials"}, "ground_state": {"method": "r²SCAN", "program": "dft", "energy_above_hull_meV_per_atom": 11, "magnetic_order": "none"}, "notes_on_the_results": {"notes": ["By Löwdin's projections, Ru's d orbitals hold 7.52 electrons, and dxy + dx²−y² − (dxz + dyz)/2 − dz² is +0.23, with z along the axis of Vzz. These counts move charge from anions to cations, so they compare only between sites with like neighbours, and to about 0.03 electron. A positive imbalance makes Vzz more positive, but uneven p orbitals, which aren't counted, often outweigh it."]}, "run_times": {"this_property": ["r²SCAN single point with electric field gradients (6 atoms, 16×16×16 k-mesh): 15 s on 16 vCPUs (AMD EPYC).", "r²SCAN single point with electric field gradients (6 atoms, 2,000 k-points): 25 s on 4 vCPUs (AMD EPYC).", "r²SCAN single point (6 atoms, 1,024 k-points): 24 s on 4 vCPUs (AMD EPYC).", "Together these used 7.3 vCPU-minutes."]}}